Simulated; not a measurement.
{"formula": "CsGeBr3", "space_group": "R3m", "property": "relaxed structure and ground state", "method": {"name": "LAK", "program": "VASP 6.6.1", "in_general": "The crystal is relaxed with density functional theory in VASP, a plane-wave PAW code, using LAK, a meta-GGA functional, with spin. DFT starts from a learned potential's guess (PET-MAD or PET-OMat) where that lies near the starting structure, and from the starting structure too where the guess goes far. A few collinear magnetic orders are tried wherever a moment survives, and the relaxation keeps the starting symmetry unless such an order lowers it. All this is at 0 K, for perfectly ordered crystals, without zero-point energy, spin–orbit coupling, a Hubbard U or long-range dispersion forces. VASP gives the energies, forces and stresses, and our own optimiser moves the atoms and the cell, with the stress corrected for the finite cutoff."}, "structure": {"cell": {"a": 7.952, "c": 10.304}, "sites": [["Cs", "3a", 0, 0, 0], ["Ge", "3a", 0, 0, 0.4805], ["Br", "9b", 0.1602, 0.8398, 0.3543]], "relaxed_in": "LAK", "starting_structure": "a calculated one from the Materials Project", "before_relaxation": {"space_group": "R3m", "cell": {"a": 7.939, "c": 10.005}, "sites": [["Cs", "3a", 0, 0, 0], ["Ge", "3a", 0, 0, 0.4758], ["Br", "9b", 0.1589, 0.8411, 0.3452]]}}, "values": {"volume_Å3_per_atom": 37.62, "density_g_per_cm3": 3.93, "formation_energy_eV_per_atom": -1.221, "band_gap_eV": 1.74, "least_direct_gap_eV": 1.74, "magnetic_order": "none"}, "notes_on_the_results": {"notes": ["Relaxed CsGeBr₃: space group R3m, 5 atoms in the primitive cell, 37.62 Å³ per atom, 3.93 g/cm³", "Neighbours: Cs has 12 Br (6 at 3.98, 3 at 4.01 and 3 at 4.27 Å) [CsBr₁₂ cuboctahedron]. Ge has 6 Br (3 at 2.56 and 3 at 3.20 Å) [GeBr₃ trigonal pyramid]. Br has 2 Ge at 2.56 and 3.20 Å (169° apart) and 4 Cs (2 at 3.98, 1 at 4.01 and 1 at 4.27 Å).", "Formation energy: −1.221 eV per atom, from bcc Cs (space group Im-3m), Ge (space group Fd-3m) and solid Br₂ (space group Cmce).", "Magnetism: no moments survive from a start with parallel spins.", "Band gap (LAK): 1.74 eV, direct, at the zone-boundary point k = (0, 0, 1.5). Here k is in the reciprocal axes of the conventional cell."]}, "run_times": {"this_calculation": ["VASP, LAK single point (5 atoms, 32 k-points, spin-polarised, light settings): 55 s on 4 vCPUs (Intel Xeon).", "The learned potential PET-OMat, finite-difference Hessian to precondition DFT's relaxation, 2 runs (5 atoms): 10 to 14 s each on 4 vCPUs (AMD EPYC).", "VASP, LAK relaxation, 2 runs (5 atoms): 4.0 min (32 k-points, 7 steps) and 4.2 min (108 k-points, 6 steps) on 4 vCPUs (Intel Xeon).", "VASP, LAK single point with band energies, 2 runs (5 atoms, 54 k-points): 72 s (bands at 4 k-points) and 2.9 min (bands at 65 k-points) on 4 vCPUs (Intel Xeon).", "Together these used 55 vCPU-minutes."]}}